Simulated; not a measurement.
{"formula": "AuBi2Se", "space_group": "R-3m", "property": "electric field gradients and quadrupole couplings", "method": {"name": "r²SCAN+rVV10", "program": "dft", "known_error": "These runs use's own PAW data, which differ from the ground state's."}, "notes": ["Spin–orbit coupling is left out, which can move the gradients at and beside Au and Bi. In our tests it moved some heavy elements' by next to nothing, and Bi's in Bi₂Se₃ by over half."], "caution": "Some of these results are doubtful; see the notes after them.", "structure": {"cell": {"a": 4.012, "c": 22.472}, "sites": [["Au", "3a", 0, 0, 0], ["Bi", "6c", 0, 0, 0.2559], ["Se", "3b", 0, 0, 0.5]], "relaxed_in": "r²SCAN+rVV10", "starting_structure": "a calculated one from the Alexandria database"}, "values": {"sites": {"Au": {"Vzz_1e21_V_per_m2": -11.0, "asymmetry": 0.0, "isotope": "197Au", "quadrupole_coupling_size_MHz": 146, "highest_NQR_line_MHz": 72.8}, "Bi": {"Vzz_1e21_V_per_m2": 8.49, "asymmetry": 0.0, "Vzz_axis": "along c", "isotope": "209Bi", "quadrupole_coupling_size_MHz": 86.6, "highest_NQR_line_MHz": 14.4}, "Se": {"Vzz_1e21_V_per_m2": 7.75, "asymmetry": 0.0}}}, "ground_state": {"method": "r²SCAN+rVV10", "program": "dft", "energy_above_hull_meV_per_atom": 80, "magnetic_order": "none"}, "notes_on_the_results": {"notes": ["The gradients are for atoms at rest. Vzz is the tensor's principal value of largest size. A coupling is the size of eQVzz/h, for the isotope's tabulated quadrupole moment Q (Stone, IAEA, INDC(NDS)-0833, 2021, and for Bi arXiv:2503.19488).", "By Löwdin's projections in the DFT code, Bi's p orbital along the axis of Vzz holds 0.96 electrons, and the two across it 1.00 each on average. These counts move charge from anions to cations, so they compare only between sites with like neighbours, and to about 0.03 electron. In our tests an imbalance of under 0.2 electron followed the gradient poorly.", "The gradient at Au is less sure than the known error says. Those of linear gold(I) were 11 to 38% too small, and those of square-planar gold(III) up to 1.9 mm/s off, most of all where the measured one is near zero.", "At Au and Se, a coarser mesh of k-points may change the gradient by up to a quarter, or by 0.04 × 10²¹ V/m² where it is small."]}, "run_times": {"this_property": ["r²SCAN+rVV10 single point with electric field gradients (4 atoms, 10,800 k-points): 85 s on 4 vCPUs (Intel Xeon).", "r²SCAN+rVV10 single point with electric field gradients on a coarser k-mesh as a check (4 atoms, 4,000 k-points): 66 s on 4 vCPUs (Intel Xeon).", "r²SCAN+rVV10 single point (4 atoms, 2,646 k-points): 23 s on 4 vCPUs (AMD EPYC).", "Together these used 12 vCPU-minutes."]}}